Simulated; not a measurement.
{"series": "HCl splitting across the bonds of amorphous Si₄O₅N₂", "what_changes": "the bond", "about": "These values are gathered from the members' own records, and the series may have further members that aren't given here. A pair of members is compared in the methods that have both. The methods disagree on it if two put it in opposite orders, each by more than any stated margin, and it's otherwise too close to tell if one is within that margin. Signs are counted likewise. A percentage is null where the mean size is within the margin. Agreement between methods doesn't show that they're right.", "quantities": [{"quantity": "the lowest top over the free gas, in eV", "methods_and_checks": ["Plane-wave PAW DFT in VASP 6.6.1, at Γ, in periodic amorphous cells with no surface, which a learned potential quenched or annealed and DFT relaxed. The learned potential PET-MAD searched the bonds, and r²SCAN+rVV10 repeated a few. The other methods are single points at its structures. A molecule H–Y splits across a bond M–X, to give M–Y and X–H. It reacts, with no second one to help it, and energies have no zero-point term. A top is a path's highest saddle, and its barrier counts from the lowest minimum found before it, inside the film. A lowest value is among the few bonds that DFT repeated, and a typical one is a mean over about three near the potential's median. Energies over the free gas include the strain of making room in a cell of fixed volume, which a surface would spare, and which can outweigh the bonds' own energies in a dense film or for a large molecule. At a metal, Y usually ends among several cations, of which M is only one and needn't be the nearest, so a film's different bonds can give much the same products. In a silicate X may have no second Si, so that the reaction there cuts no bridge between two Si. These reactions missed our thin check against measurements: the lowest energies of reaction were about 1.1 eV (530%) too low, the measured ones lay between our lowest and typical ones, and one of three orders was wrong. In small molecules all four functionals put such tops about 0.2 eV (15%) under CCSD(T)'s, so their agreement doesn't bound the error. A typical value is also unsure by about 0.2 eV (11 to 27%), from the choice of bonds. In films with a metal, a harder search moved values by up to 0.4 eV (about half their size), and a large molecule's typical ones by far more."], "members": [{"member": "Si–N", "note": "M and X stay bonded.", "r²SCAN+rVV10": -0.41, "r²SCAN": -0.1, "rev-vdW-DF2": -0.34, "PBE0-D3(BJ)": -0.37}, {"member": "Si–O", "r²SCAN+rVV10": 0.03, "r²SCAN": 0.34, "rev-vdW-DF2": 0.09, "PBE0-D3(BJ)": 0.08}], "agreement": {"margin": 0.1, "all methods": {"on_each_member's_sign": {"agree": 0, "disagree": 0, "too_close_to_tell": 2}, "on_each_pair's_order": {"agree": 1, "disagree": 0}}, "r²SCAN against r²SCAN+rVV10": {"on_each_member's_sign": {"agree": 0, "disagree": 0, "too_close_to_tell": 2}, "on_each_pair's_order": {"agree": 1, "disagree": 0}, "mean_difference": 0.31, "mean_absolute_difference_as_percent_of_the_mean_size": 140.9, "mean_absolute_difference_in_changes_between_members_as_percent_of_their_mean_size": 0.0}, "rev-vdW-DF2 against r²SCAN+rVV10": {"on_each_member's_sign": {"agree": 1, "disagree": 0, "too_close_to_tell": 1}, "on_each_pair's_order": {"agree": 1, "disagree": 0}, "mean_difference": 0.065, "mean_absolute_difference_as_percent_of_the_mean_size": 29.5, "mean_absolute_difference_in_changes_between_members_as_percent_of_their_mean_size": 2.3}, "PBE0-D3(BJ) against r²SCAN+rVV10": {"on_each_member's_sign": {"agree": 1, "disagree": 0, "too_close_to_tell": 1}, "on_each_pair's_order": {"agree": 1, "disagree": 0}, "mean_difference": 0.045, "mean_absolute_difference_as_percent_of_the_mean_size": 20.5, "mean_absolute_difference_in_changes_between_members_as_percent_of_their_mean_size": 2.3}}}, {"quantity": "the barrier at the bond with the lowest top, in eV", "methods_and_checks": ["Plane-wave PAW DFT in VASP 6.6.1, at Γ, in periodic amorphous cells with no surface, which a learned potential quenched or annealed and DFT relaxed. The learned potential PET-MAD searched the bonds, and r²SCAN+rVV10 repeated a few. The other methods are single points at its structures. A molecule H–Y splits across a bond M–X, to give M–Y and X–H. It reacts, with no second one to help it, and energies have no zero-point term. A top is a path's highest saddle, and its barrier counts from the lowest minimum found before it, inside the film. A lowest value is among the few bonds that DFT repeated, and a typical one is a mean over about three near the potential's median. Energies over the free gas include the strain of making room in a cell of fixed volume, which a surface would spare, and which can outweigh the bonds' own energies in a dense film or for a large molecule. At a metal, Y usually ends among several cations, of which M is only one and needn't be the nearest, so a film's different bonds can give much the same products. In a silicate X may have no second Si, so that the reaction there cuts no bridge between two Si. These reactions missed our thin check against measurements: the lowest energies of reaction were about 1.1 eV (530%) too low, the measured ones lay between our lowest and typical ones, and one of three orders was wrong. In small molecules all four functionals put such tops about 0.2 eV (15%) under CCSD(T)'s, so their agreement doesn't bound the error. A typical value is also unsure by about 0.2 eV (11 to 27%), from the choice of bonds. In films with a metal, a harder search moved values by up to 0.4 eV (about half their size), and a large molecule's typical ones by far more."], "members": [{"member": "Si–N", "note": "M and X stay bonded.", "r²SCAN+rVV10": 0.04, "r²SCAN": 0.05, "rev-vdW-DF2": 0.07, "PBE0-D3(BJ)": 0.06}, {"member": "Si–O", "r²SCAN+rVV10": 0.52, "r²SCAN": 0.53, "rev-vdW-DF2": 0.54, "PBE0-D3(BJ)": 0.55}], "agreement": {"margin": 0.1, "all methods": {"on_each_member's_sign": {"agree": 1, "disagree": 0, "too_close_to_tell": 1}, "on_each_pair's_order": {"agree": 1, "disagree": 0}}, "r²SCAN against r²SCAN+rVV10": {"on_each_member's_sign": {"agree": 1, "disagree": 0, "too_close_to_tell": 1}, "on_each_pair's_order": {"agree": 1, "disagree": 0}, "mean_difference": 0.01, "mean_absolute_difference_as_percent_of_the_mean_size": 3.6, "mean_absolute_difference_in_changes_between_members_as_percent_of_their_mean_size": 0.0}, "rev-vdW-DF2 against r²SCAN+rVV10": {"on_each_member's_sign": {"agree": 1, "disagree": 0, "too_close_to_tell": 1}, "on_each_pair's_order": {"agree": 1, "disagree": 0}, "mean_difference": 0.025, "mean_absolute_difference_as_percent_of_the_mean_size": 8.9, "mean_absolute_difference_in_changes_between_members_as_percent_of_their_mean_size": 2.1}, "PBE0-D3(BJ) against r²SCAN+rVV10": {"on_each_member's_sign": {"agree": 1, "disagree": 0, "too_close_to_tell": 1}, "on_each_pair's_order": {"agree": 1, "disagree": 0}, "mean_difference": 0.025, "mean_absolute_difference_as_percent_of_the_mean_size": 8.9, "mean_absolute_difference_in_changes_between_members_as_percent_of_their_mean_size": 2.1}}}, {"quantity": "the lowest energy of reaction, in eV", "methods_and_checks": ["Plane-wave PAW DFT in VASP 6.6.1, at Γ, in periodic amorphous cells with no surface, which a learned potential quenched or annealed and DFT relaxed. The learned potential PET-MAD searched the bonds, and r²SCAN+rVV10 repeated a few. The other methods are single points at its structures. A molecule H–Y splits across a bond M–X, to give M–Y and X–H. It reacts, with no second one to help it, and energies have no zero-point term. A top is a path's highest saddle, and its barrier counts from the lowest minimum found before it, inside the film. A lowest value is among the few bonds that DFT repeated, and a typical one is a mean over about three near the potential's median. Energies over the free gas include the strain of making room in a cell of fixed volume, which a surface would spare, and which can outweigh the bonds' own energies in a dense film or for a large molecule. At a metal, Y usually ends among several cations, of which M is only one and needn't be the nearest, so a film's different bonds can give much the same products. In a silicate X may have no second Si, so that the reaction there cuts no bridge between two Si. These reactions missed our thin check against measurements: the lowest energies of reaction were about 1.1 eV (530%) too low, the measured ones lay between our lowest and typical ones, and one of three orders was wrong. In small molecules all four functionals put such tops about 0.2 eV (15%) under CCSD(T)'s, so their agreement doesn't bound the error. A typical value is also unsure by about 0.2 eV (11 to 27%), from the choice of bonds. In films with a metal, a harder search moved values by up to 0.4 eV (about half their size), and a large molecule's typical ones by far more."], "members": [{"member": "Si–N", "r²SCAN+rVV10": -1.66, "r²SCAN": -1.38, "rev-vdW-DF2": -1.21, "PBE0-D3(BJ)": -1.79}, {"member": "Si–O", "r²SCAN+rVV10": -0.56, "r²SCAN": -0.24, "rev-vdW-DF2": -0.48, "PBE0-D3(BJ)": -0.51}], "agreement": {"margin": 0.1, "all methods": {"on_each_member's_sign": {"agree": 2, "disagree": 0}, "on_each_pair's_order": {"agree": 1, "disagree": 0}}, "r²SCAN against r²SCAN+rVV10": {"on_each_member's_sign": {"agree": 2, "disagree": 0}, "on_each_pair's_order": {"agree": 1, "disagree": 0}, "mean_difference": 0.3, "mean_absolute_difference_as_percent_of_the_mean_size": 27.0, "mean_absolute_difference_in_changes_between_members_as_percent_of_their_mean_size": 3.6}, "rev-vdW-DF2 against r²SCAN+rVV10": {"on_each_member's_sign": {"agree": 2, "disagree": 0}, "on_each_pair's_order": {"agree": 1, "disagree": 0}, "mean_difference": 0.265, "mean_absolute_difference_as_percent_of_the_mean_size": 23.9, "mean_absolute_difference_in_changes_between_members_as_percent_of_their_mean_size": 33.6}, "PBE0-D3(BJ) against r²SCAN+rVV10": {"on_each_member's_sign": {"agree": 2, "disagree": 0}, "on_each_pair's_order": {"agree": 1, "disagree": 0}, "mean_difference": -0.04, "mean_absolute_difference_as_percent_of_the_mean_size": 8.1, "mean_absolute_difference_in_changes_between_members_as_percent_of_their_mean_size": 16.4}}}, {"quantity": "a typical top over the free gas, in eV", "methods_and_checks": ["Plane-wave PAW DFT in VASP 6.6.1, at Γ, in periodic amorphous cells with no surface, which a learned potential quenched or annealed and DFT relaxed. The learned potential PET-MAD searched the bonds, and r²SCAN+rVV10 repeated a few. The other methods are single points at its structures. A molecule H–Y splits across a bond M–X, to give M–Y and X–H. It reacts, with no second one to help it, and energies have no zero-point term. A top is a path's highest saddle, and its barrier counts from the lowest minimum found before it, inside the film. A lowest value is among the few bonds that DFT repeated, and a typical one is a mean over about three near the potential's median. Energies over the free gas include the strain of making room in a cell of fixed volume, which a surface would spare, and which can outweigh the bonds' own energies in a dense film or for a large molecule. At a metal, Y usually ends among several cations, of which M is only one and needn't be the nearest, so a film's different bonds can give much the same products. In a silicate X may have no second Si, so that the reaction there cuts no bridge between two Si. These reactions missed our thin check against measurements: the lowest energies of reaction were about 1.1 eV (530%) too low, the measured ones lay between our lowest and typical ones, and one of three orders was wrong. In small molecules all four functionals put such tops about 0.2 eV (15%) under CCSD(T)'s, so their agreement doesn't bound the error. A typical value is also unsure by about 0.2 eV (11 to 27%), from the choice of bonds. In films with a metal, a harder search moved values by up to 0.4 eV (about half their size), and a large molecule's typical ones by far more."], "members": [{"member": "Si–N", "note": "It's over 3 bonds. The potential found a path of this reaction's own at only 13 of 24 random bonds. M and X stay bonded at 3 of them. A doubt at one of them: The path's own end is only 0.18 eV under its top, so the way on to the products' lowest form may pass higher.", "r²SCAN+rVV10": 1.27, "r²SCAN": 1.6, "rev-vdW-DF2": 1.32, "PBE0-D3(BJ)": 1.29}, {"member": "Si–O", "note": "It's over 3 bonds. The potential found a path of this reaction's own at only 15 of 24 random bonds. M and X stay bonded at 1 of them. A doubt at one of them: The path's stretches weren't all joined by saddles' own descents, so it may have a further hump.", "r²SCAN+rVV10": 1.66, "r²SCAN": 1.99, "rev-vdW-DF2": 1.65, "PBE0-D3(BJ)": 1.65}], "agreement": {"margin": 0.1, "all methods": {"on_each_member's_sign": {"agree": 2, "disagree": 0}, "on_each_pair's_order": {"agree": 1, "disagree": 0}}, "r²SCAN against r²SCAN+rVV10": {"on_each_member's_sign": {"agree": 2, "disagree": 0}, "on_each_pair's_order": {"agree": 1, "disagree": 0}, "mean_difference": 0.33, "mean_absolute_difference_as_percent_of_the_mean_size": 22.5, "mean_absolute_difference_in_changes_between_members_as_percent_of_their_mean_size": 0.0}, "rev-vdW-DF2 against r²SCAN+rVV10": {"on_each_member's_sign": {"agree": 2, "disagree": 0}, "on_each_pair's_order": {"agree": 1, "disagree": 0}, "mean_difference": 0.02, "mean_absolute_difference_as_percent_of_the_mean_size": 2.0, "mean_absolute_difference_in_changes_between_members_as_percent_of_their_mean_size": 15.4}, "PBE0-D3(BJ) against r²SCAN+rVV10": {"on_each_member's_sign": {"agree": 2, "disagree": 0}, "on_each_pair's_order": {"agree": 1, "disagree": 0}, "mean_difference": 0.005, "mean_absolute_difference_as_percent_of_the_mean_size": 1.0, "mean_absolute_difference_in_changes_between_members_as_percent_of_their_mean_size": 7.7}}}, {"quantity": "a typical barrier, in eV", "methods_and_checks": ["Plane-wave PAW DFT in VASP 6.6.1, at Γ, in periodic amorphous cells with no surface, which a learned potential quenched or annealed and DFT relaxed. The learned potential PET-MAD searched the bonds, and r²SCAN+rVV10 repeated a few. The other methods are single points at its structures. A molecule H–Y splits across a bond M–X, to give M–Y and X–H. It reacts, with no second one to help it, and energies have no zero-point term. A top is a path's highest saddle, and its barrier counts from the lowest minimum found before it, inside the film. A lowest value is among the few bonds that DFT repeated, and a typical one is a mean over about three near the potential's median. Energies over the free gas include the strain of making room in a cell of fixed volume, which a surface would spare, and which can outweigh the bonds' own energies in a dense film or for a large molecule. At a metal, Y usually ends among several cations, of which M is only one and needn't be the nearest, so a film's different bonds can give much the same products. In a silicate X may have no second Si, so that the reaction there cuts no bridge between two Si. These reactions missed our thin check against measurements: the lowest energies of reaction were about 1.1 eV (530%) too low, the measured ones lay between our lowest and typical ones, and one of three orders was wrong. In small molecules all four functionals put such tops about 0.2 eV (15%) under CCSD(T)'s, so their agreement doesn't bound the error. A typical value is also unsure by about 0.2 eV (11 to 27%), from the choice of bonds. In films with a metal, a harder search moved values by up to 0.4 eV (about half their size), and a large molecule's typical ones by far more."], "members": [{"member": "Si–N", "note": "It's over 3 bonds. The potential found a path of this reaction's own at only 13 of 24 random bonds. M and X stay bonded at 3 of them. A doubt at one of them: The path's own end is only 0.18 eV under its top, so the way on to the products' lowest form may pass higher.", "r²SCAN+rVV10": 1.33, "r²SCAN": 1.36, "rev-vdW-DF2": 1.31, "PBE0-D3(BJ)": 1.35}, {"member": "Si–O", "note": "It's over 3 bonds. The potential found a path of this reaction's own at only 15 of 24 random bonds. M and X stay bonded at 1 of them. A doubt at one of them: The path's stretches weren't all joined by saddles' own descents, so it may have a further hump.", "r²SCAN+rVV10": 1.32, "r²SCAN": 1.34, "rev-vdW-DF2": 1.21, "PBE0-D3(BJ)": 1.32}], "agreement": {"margin": 0.1, "all methods": {"on_each_member's_sign": {"agree": 2, "disagree": 0}, "on_each_pair's_order": {"agree": 0, "disagree": 0, "too_close_to_tell": 1}}, "r²SCAN against r²SCAN+rVV10": {"on_each_member's_sign": {"agree": 2, "disagree": 0}, "on_each_pair's_order": {"agree": 0, "disagree": 0, "too_close_to_tell": 1}, "mean_difference": 0.025, "mean_absolute_difference_as_percent_of_the_mean_size": 1.9, "mean_absolute_difference_in_changes_between_members_as_percent_of_their_mean_size": null}, "rev-vdW-DF2 against r²SCAN+rVV10": {"on_each_member's_sign": {"agree": 2, "disagree": 0}, "on_each_pair's_order": {"agree": 0, "disagree": 0, "too_close_to_tell": 1}, "mean_difference": -0.065, "mean_absolute_difference_as_percent_of_the_mean_size": 4.9, "mean_absolute_difference_in_changes_between_members_as_percent_of_their_mean_size": null}, "PBE0-D3(BJ) against r²SCAN+rVV10": {"on_each_member's_sign": {"agree": 2, "disagree": 0}, "on_each_pair's_order": {"agree": 0, "disagree": 0, "too_close_to_tell": 1}, "mean_difference": 0.01, "mean_absolute_difference_as_percent_of_the_mean_size": 0.8, "mean_absolute_difference_in_changes_between_members_as_percent_of_their_mean_size": null}}}, {"quantity": "a typical energy of reaction, in eV", "methods_and_checks": ["Plane-wave PAW DFT in VASP 6.6.1, at Γ, in periodic amorphous cells with no surface, which a learned potential quenched or annealed and DFT relaxed. The learned potential PET-MAD searched the bonds, and r²SCAN+rVV10 repeated a few. The other methods are single points at its structures. A molecule H–Y splits across a bond M–X, to give M–Y and X–H. It reacts, with no second one to help it, and energies have no zero-point term. A top is a path's highest saddle, and its barrier counts from the lowest minimum found before it, inside the film. A lowest value is among the few bonds that DFT repeated, and a typical one is a mean over about three near the potential's median. Energies over the free gas include the strain of making room in a cell of fixed volume, which a surface would spare, and which can outweigh the bonds' own energies in a dense film or for a large molecule. At a metal, Y usually ends among several cations, of which M is only one and needn't be the nearest, so a film's different bonds can give much the same products. In a silicate X may have no second Si, so that the reaction there cuts no bridge between two Si. These reactions missed our thin check against measurements: the lowest energies of reaction were about 1.1 eV (530%) too low, the measured ones lay between our lowest and typical ones, and one of three orders was wrong. In small molecules all four functionals put such tops about 0.2 eV (15%) under CCSD(T)'s, so their agreement doesn't bound the error. A typical value is also unsure by about 0.2 eV (11 to 27%), from the choice of bonds. In films with a metal, a harder search moved values by up to 0.4 eV (about half their size), and a large molecule's typical ones by far more."], "members": [{"member": "Si–N", "note": "It's over 3 bonds. The potential found a path of this reaction's own at only 13 of 24 random bonds. M and X stay bonded at 3 of them.", "r²SCAN+rVV10": 0.85, "r²SCAN": 1.18, "rev-vdW-DF2": 0.9, "PBE0-D3(BJ)": 0.83}, {"member": "Si–O", "note": "It's over 3 bonds. The potential found a path of this reaction's own at only 15 of 24 random bonds. M and X stay bonded at 1 of them.", "r²SCAN+rVV10": 1.3, "r²SCAN": 1.63, "rev-vdW-DF2": 1.3, "PBE0-D3(BJ)": 1.28}], "agreement": {"margin": 0.1, "all methods": {"on_each_member's_sign": {"agree": 2, "disagree": 0}, "on_each_pair's_order": {"agree": 1, "disagree": 0}}, "r²SCAN against r²SCAN+rVV10": {"on_each_member's_sign": {"agree": 2, "disagree": 0}, "on_each_pair's_order": {"agree": 1, "disagree": 0}, "mean_difference": 0.33, "mean_absolute_difference_as_percent_of_the_mean_size": 30.7, "mean_absolute_difference_in_changes_between_members_as_percent_of_their_mean_size": 0.0}, "rev-vdW-DF2 against r²SCAN+rVV10": {"on_each_member's_sign": {"agree": 2, "disagree": 0}, "on_each_pair's_order": {"agree": 1, "disagree": 0}, "mean_difference": 0.025, "mean_absolute_difference_as_percent_of_the_mean_size": 2.3, "mean_absolute_difference_in_changes_between_members_as_percent_of_their_mean_size": 11.1}, "PBE0-D3(BJ) against r²SCAN+rVV10": {"on_each_member's_sign": {"agree": 2, "disagree": 0}, "on_each_pair's_order": {"agree": 1, "disagree": 0}, "mean_difference": -0.02, "mean_absolute_difference_as_percent_of_the_mean_size": 1.9, "mean_absolute_difference_in_changes_between_members_as_percent_of_their_mean_size": 0.0}}}]}